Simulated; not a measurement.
{"material": "MnB on β-Ga₂O₃(010)", "family": "contacts to zinc oxide and gallium oxide", "design": {"semiconductor": "beta-Ga2O3", "face": "(010)", "contact": "MnB"}, "method": "Our DFT code. The contact is strained by up to 7% to fit the semiconductor's face, in up to eight orientations. For each, the learned potential PET-MAD searches where the two crystals end and how their outer atoms lie. Cells are ranked by its interface energy plus its energy for straining 1 nm of the contact. The lowest four, of those within 0.4 J/m² of the lowest, are relaxed in r²SCAN with PAW at 480 eV. Each alternates semiconductor and contact, with no vacuum and two interfaces, which are searched separately. Unless the face is polar, its barrier is the mean of the two. The electrostatic potential in the semiconductor's middle places the bulk's HSE06 band edges against r²SCAN's Fermi level, and the result is the mean over the cells. A cell's k-mesh is shifted to leave out the zone's centre and its other high-symmetry points, so that r²SCAN's narrow gap holds the Fermi level back less. VASP supplied the edges' small steps from the k-mesh to the true extrema, and the valence edge's rise by spin–orbit coupling.", "check_against_measurements": {"summary": "This method failed its comparison with measurements on such contacts. Against published electron barriers of 28 contacts on ZnO and β-Ga₂O₃, it was 0.57 eV off (root mean square), and 0.28 eV too low on average. The difference between two contacts was 0.75 eV off, which is worse than the 0.25 eV of predicting none, as it makes barriers vary with the metal far more than measured ones do. Compounds and interface energies are unchecked. That comparison came before the search was made to favour stoichiometric faces, and a rerun of most of its cases was still worse than predicting none. The calculated gaps of ZnO and β-Ga₂O₃ are only 2.50 and 4.19 eV, against a measured 3.35 (as quoted in Allen's thesis, University of Canterbury, 2008) and 4.88 (as quoted by Mock et al., Physical Review B 96, 245205, 2017), so hole barriers are probably too low. So these values are this method's, and aren't known to be a real contact's.", "properties": {}}, "no_result": "1 of its 1 cells gave no result, as their electrons didn't reach self-consistency, their distances or energies were impossible, or their runs were lost.", "run_times": ["structure search with the learned potential PET-MAD (271 atoms): 1,938 s on 16 vCPUs (AMD EPYC)."]}